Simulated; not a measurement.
{"material": "amorphous Sr₀.₆Hf₀.₄O₁.₄ on GaN", "family": "amorphous insulators on GaN and silicon carbide", "design": {"channel": "GaN", "host": "Sr", "guest": "Hf", "share": 0.4, "nitrogen": 0}, "what": "one cell of amorphous Sr₀.₆Hf₀.₄O₁.₄", "formula": "Hf17Sr25O59", "method": "Quenched from the melt with the learned potential PET-MAD, which also gave the vibrations, and relaxed with its cell in r²SCAN (our DFT code). The gap with vibrations is from one snapshot, so its difference from the gap at rest is noisy. A gap is at Γ. It passes over one filled level for every 20 anions, and up to as many empty ones that are spread over fewer than ten atoms. The optical permittivity is from r²SCAN in VASP.", "check_against_measurements": {"summary": "Barriers for holes were compared with 18 photoemission values from three groups, mostly of simple oxides on GaN. A change of insulator within one group's values was 0.63 eV off, against 1.03 eV for predicting no change, but among the metal oxides alone it was hardly better than predicting no change. Barriers for electrons failed the same check (1.6 eV off, no better than no change), and oxynitrides, the interface's own dipole and the other properties are unchecked.", "properties": {"barrier for holes": {"bar": "missed, with an error in a change of 0.63 eV, where 0.5 was allowed and predicting no change gives 1.03", "least_change_taken_as_resolved": "0.65 eV"}}, "failed": {"barrier for electrons": "an error in a change of 1.63 eV, against a bar of 0.50 and 1.60 for predicting no change"}}, "known_limit": "Against 12 measured cases on GaN and SiC, ten of this method's conduction edges were within about 0.8 eV, as often high as low. MgO's was about 3 eV too low, and that of an oxide of Al and Ti 1.5 eV too high. So a change in the barrier for electrons between insulators was no better than predicting none.", "caveats": ["By our own rule, a cell is partly crystallised if its cations' strongest Bragg peak is over half a perfect crystal's. Glassy ones have 0.15 to 0.4 of it, and some lie between.", "The hybrid's gaps of these glasses can miss those of real films by about 2 eV either way. Silica's is 9.9 eV against a measured 8.9 (Afanas'ev and Stesmans, 2000), and MgO's barriers on GaN are 2.3 eV for holes and 0.1 for electrons, against a measured 1.2 and 2.8 (Supardan and colleagues, 2019)."], "quench_ps": 13.8, "partly_crystallised": false, "density_g_cm3": 5.954, "optical_permittivity_zz": 3.348, "gap_ev": {"r2scan": 3.602, "hse06": 4.581, "dielectric_dependent_pbe0": 5.744, "dielectric_dependent_pbe0_with_vibrations": 5.566}, "cations": {"Hf": {"anions_around": 5.353, "median_bond_angstrom": 2.048}, "Sr": {"anions_around": 5.92, "median_bond_angstrom": 2.548}}, "largest_force_left_ev_angstrom": 0.051, "structure_from_learned_potential": {"lattice_angstrom": [[12.012, 0.0, 0.0], [0.0, 12.012, 0.0], [0.0, 0.0, 12.012]], "sites_fractional": [["Hf", 0.6337, 0.6857, 0.4667], ["Sr", 0.3434, 0.1931, 0.639], ["Sr", 0.4544, 0.5359, 0.2334], ["O", 0.4618, 0.8443, 0.7956], ["Sr", 0.9278, 0.2617, 0.8381], ["O", 0.1453, 0.5662, 0.0573], ["O", 0.6032, 0.1847, 0.0017], ["Sr", 0.6967, 0.2837, 0.1744], ["O", 0.6917, 0.8, 0.5638], ["Sr", 0.2897, 0.7514, 0.7479], ["O", 0.9135, 0.0298, 0.9861], ["Hf", 0.9724, 0.1525, 0.0877], ["O", 0.0634, 0.2531, 0.0044], ["O", 0.9535, 0.2062, 0.4708], ["O", 0.1774, 0.0588, 0.6684], ["Sr", 0.2903, 0.4964, 0.9138], ["O", 0.5638, 0.1865, 0.2856], ["Sr", 0.5847, 0.2676, 0.7998], ["Hf", 0.0617, 0.1629, 0.6073], ["Hf", 0.965, 0.6008, 0.4235], ["Sr", 0.9542, 0.889, 0.2053], ["Sr", 0.0084, 0.4302, 0.1041], ["O", 0.4962, 0.3252, 0.6334], ["O", 0.4864, 0.8639, 0.1604], ["O", 0.9315, 0.4944, 0.2864], ["O", 0.5827, 0.6806, 0.3033], ["O", 0.9576, 0.0003, 0.377], ["Sr", 0.4128, 0.1964, 0.046], ["Hf", 0.5169, 0.982, 0.8613], ["O", 0.4792, 0.7688, 0.4863], ["Sr", 0.7947, 0.5143, 0.6217], ["Sr", 0.5465, 0.3076, 0.4455], ["Hf", 0.9914, 0.7336, 0.7342], ["O", 0.3435, 0.1152, 0.2099], ["Sr", 0.7683, 0.1073, 0.3772], ["O", 0.8198, 0.6686, 0.7831], ["Hf", 0.0538, 0.1344, 0.3395], ["Hf", 0.4497, 0.8033, 0.321], ["O", 0.3427, 0.9279, 0.3542], ["Hf", 0.1155, 0.712, 0.9785], ["O", 0.9605, 0.651, 0.5891], ["O", 0.753, 0.3212, 0.379], ["Hf", 0.2168, 0.4045, 0.4172], ["O", 0.2561, 0.78, 0.9402], ["O", 0.1019, 0.3132, 0.3359], ["O", 0.9032, 0.4519, 0.7899], ["O", 0.0843, 0.2832, 0.7083], ["Sr", 0.4195, 0.4973, 0.6106], ["Sr", 0.7927, 0.8161, 0.9359], ["O", 0.9457, 0.0999, 0.7068], ["O", 0.3739, 0.4187, 0.3731], ["O", 0.1623, 0.121, 0.4612], ["Sr", 0.6054, 0.7125, 0.7428], ["Sr", 0.7575, 0.6097, 0.2014], ["Sr", 0.5535, 0.9554, 0.572], ["O", 0.1075, 0.8031, 0.1176], ["O", 0.1136, 0.6292, 0.8074], ["Sr", 0.4504, 0.7569, 0.9932], ["Hf", 0.7944, 0.0128, 0.7117], ["O", 0.8331, 0.2377, 0.0301], ["O", 0.9422, 0.4431, 0.5097], ["O", 0.4914, 0.0887, 0.7433], ["O", 0.0807, 0.0618, 0.1861], ["O", 0.1369, 0.5488, 0.4174], ["O", 0.7951, 0.6378, 0.4216], ["O", 0.6442, 0.6425, 0.9405], ["O", 0.6181, 0.4622, 0.126], ["Sr", 0.0772, 0.4724, 0.6666], ["O", 0.7409, 0.0339, 0.5616], ["Hf", 0.4492, 0.0732, 0.3259], ["Hf", 0.5559, 0.4915, 0.9765], ["O", 0.4493, 0.3679, 0.9309], ["Hf", 0.8041, 0.5413, 0.889], ["O", 0.4234, 0.571, 0.0397], ["Hf", 0.7401, 0.0997, 0.9885], ["O", 0.9932, 0.7962, 0.8981], ["O", 0.6061, 0.5654, 0.5718], ["O", 0.6751, 0.9198, 0.7857], ["Sr", 0.2706, 0.9472, 0.13], ["O", 0.751, 0.0564, 0.1674], ["O", 0.4424, 0.1214, 0.4812], ["Sr", 0.8756, 0.8478, 0.5014], ["O", 0.3438, 0.6978, 0.2628], ["O", 0.7649, 0.8102, 0.1565], ["O", 0.8991, 0.8806, 0.7085], ["O", 0.8735, 0.5613, 0.0341], ["Sr", 0.1591, 0.6602, 0.245], ["O", 0.6779, 0.4356, 0.8636], ["O", 0.6407, 0.9509, 0.9998], ["Hf", 0.9153, 0.3465, 0.3778], ["O", 0.1161, 0.8229, 0.6676], ["O", 0.9267, 0.2258, 0.241], ["Hf", 0.6477, 0.9221, 0.1703], ["O", 0.4049, 0.5941, 0.7808], ["O", 0.3951, 0.0113, 0.9693], ["O", 0.5845, 0.9517, 0.3332], ["Sr", 0.1965, 0.9311, 0.5054], ["O", 0.7531, 0.137, 0.8231], ["O", 0.2414, 0.3836, 0.5737], ["Sr", 0.0678, 0.9764, 0.8167], ["O", 0.0027, 0.7455, 0.3539]]}, "structure_after_r2scan": {"lattice_angstrom": [[11.628, 0.115, -0.02], [0.115, 12.463, -0.009], [-0.02, -0.009, 11.873]], "sites_fractional": [["Hf", 0.6267, 0.6829, 0.4696], ["Sr", 0.3391, 0.1873, 0.6348], ["Sr", 0.4494, 0.5469, 0.2306], ["O", 0.4569, 0.8494, 0.7937], ["Sr", 0.9346, 0.257, 0.8431], ["O", 0.1355, 0.5779, 0.0637], ["O", 0.6051, 0.1924, 0.0113], ["Sr", 0.6898, 0.3028, 0.1675], ["O", 0.7009, 0.7949, 0.5518], ["Sr", 0.2967, 0.7409, 0.74], ["O", 0.9288, 0.0438, 0.986], ["Hf", 0.9857, 0.1587, 0.0917], ["O", 0.0763, 0.262, 0.0114], ["O", 0.9553, 0.1975, 0.4722], ["O", 0.1854, 0.0569, 0.6722], ["Sr", 0.2651, 0.4998, 0.9212], ["O", 0.5756, 0.1797, 0.2821], ["Sr", 0.5931, 0.2625, 0.8081], ["Hf", 0.0636, 0.1588, 0.6107], ["Hf", 0.9438, 0.589, 0.4296], ["Sr", 0.9532, 0.8989, 0.2095], ["Sr", 0.0103, 0.4324, 0.1074], ["O", 0.5681, 0.3329, 0.6222], ["O", 0.4834, 0.8622, 0.1537], ["O", 0.9227, 0.4802, 0.2857], ["O", 0.5805, 0.6892, 0.3022], ["O", 0.0092, 0.9894, 0.3963], ["Sr", 0.4012, 0.2039, 0.0381], ["Hf", 0.5121, 0.9841, 0.8573], ["O", 0.4735, 0.783, 0.4875], ["Sr", 0.7405, 0.4447, 0.6041], ["Sr", 0.5329, 0.3062, 0.4305], ["Hf", 0.9938, 0.7317, 0.7335], ["O", 0.3454, 0.1222, 0.2055], ["Sr", 0.7627, 0.1141, 0.3739], ["O", 0.8291, 0.6708, 0.7899], ["Hf", 0.07, 0.1359, 0.3464], ["Hf", 0.4462, 0.809, 0.3196], ["O", 0.3411, 0.9389, 0.3448], ["Hf", 0.1162, 0.722, 0.9848], ["O", 0.9644, 0.654, 0.5861], ["O", 0.7481, 0.3204, 0.3857], ["Hf", 0.2187, 0.4071, 0.4217], ["O", 0.2508, 0.7937, 0.9313], ["O", 0.1053, 0.3121, 0.3446], ["O", 0.8915, 0.4385, 0.7839], ["O", 0.0905, 0.2809, 0.7026], ["Sr", 0.4407, 0.4722, 0.6685], ["Sr", 0.7895, 0.8152, 0.9327], ["O", 0.9512, 0.0974, 0.7165], ["O", 0.3665, 0.4137, 0.3478], ["O", 0.1828, 0.1372, 0.4715], ["Sr", 0.614, 0.7192, 0.7398], ["Sr", 0.754, 0.6125, 0.1916], ["Sr", 0.5604, 0.9525, 0.5672], ["O", 0.1087, 0.8084, 0.1244], ["O", 0.1174, 0.6283, 0.8081], ["Sr", 0.4457, 0.7528, 0.9883], ["Hf", 0.7995, 0.0116, 0.7139], ["O", 0.8359, 0.2376, 0.038], ["O", 0.9346, 0.4347, 0.5143], ["O", 0.4919, 0.0939, 0.7422], ["O", 0.0907, 0.0646, 0.1892], ["O", 0.128, 0.5423, 0.418], ["O", 0.7701, 0.5957, 0.4269], ["O", 0.6434, 0.6466, 0.9413], ["O", 0.6052, 0.4698, 0.108], ["Sr", 0.0641, 0.4694, 0.668], ["O", 0.7541, 0.0256, 0.5579], ["Hf", 0.4529, 0.0747, 0.3219], ["Hf", 0.535, 0.5072, 0.9543], ["O", 0.4349, 0.3771, 0.9057], ["Hf", 0.7972, 0.5396, 0.8781], ["O", 0.402, 0.5737, 0.0423], ["Hf", 0.7446, 0.1017, 0.999], ["O", 0.9923, 0.7971, 0.9012], ["O", 0.5845, 0.5814, 0.5879], ["O", 0.6724, 0.9207, 0.7769], ["Sr", 0.2716, 0.9549, 0.128], ["O", 0.7652, 0.0407, 0.1695], ["O", 0.4489, 0.1247, 0.4783], ["Sr", 0.8905, 0.8505, 0.5039], ["O", 0.3356, 0.7059, 0.273], ["O", 0.7651, 0.8087, 0.1472], ["O", 0.9026, 0.8807, 0.7134], ["O", 0.8638, 0.5404, 0.0282], ["Sr", 0.1465, 0.663, 0.2549], ["O", 0.6572, 0.4533, 0.8345], ["O", 0.6394, 0.9611, 0.9961], ["Hf", 0.9167, 0.3413, 0.3795], ["O", 0.1215, 0.8203, 0.665], ["O", 0.9315, 0.2164, 0.2491], ["Hf", 0.6477, 0.92, 0.1657], ["O", 0.4274, 0.5996, 0.8192], ["O", 0.3879, 0.0239, 0.964], ["O", 0.587, 0.9533, 0.3287], ["Sr", 0.2009, 0.9384, 0.5046], ["O", 0.7526, 0.1295, 0.8305], ["O", 0.266, 0.3911, 0.5795], ["Sr", 0.0821, 0.967, 0.819], ["O", 0.9634, 0.7269, 0.345]]}, "run_times": ["r²SCAN and HSE06 on the channel's crystal in our DFT code (4 atoms): 11 s on 16 vCPUs (Intel Xeon).", "melt, quench and vibrations of the glass with PET-MAD, 6 runs (101 atoms): 1,459 to 1,551 s each on 4 vCPUs (AMD EPYC).", "r²SCAN relaxation of the glass in our DFT code, 6 runs (101 atoms): 190 to 636 s each on 16 vCPUs (AMD EPYC, Intel Xeon).", "levels of the glass in our DFT code, once with HSE06 and twice with dielectric-dependent PBE0, 6 runs (101 atoms): 449 to 887 s each on 16 vCPUs (AMD EPYC, Intel Xeon).", "melt and quench of the insulator on the channel with PET-MAD, 10 runs (285 atoms): 770 to 1,426 s each on 16 vCPUs (AMD EPYC, Intel Xeon).", "r²SCAN relaxation of the stack in our DFT code, 10 runs (375 atoms): 594 to 1,557 s each on 16 vCPUs (AMD EPYC, Intel Xeon)."]}